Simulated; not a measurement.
{"formula": "Sr3Ca2Pt2", "space_group": "C2/m", "property": "Bader charges", "method": {"name": "r²SCAN, with Bader's analysis of the density", "program": "our DFT code", "known_error": "In our tests on over 100 crystals, our DFT code's and VASP's mean charges of an element differed by 0.01 e in the median, and by about 0.3 e at most, in perchlorates, where our DFT code's match a calculation with all the electrons."}, "notes": ["A Bader charge is not an oxidation state: in a salt it's usually smaller, and in an alloy it also counts how the atoms share the space.", "Our own script averages the atoms' charges, and gives any maximum of the density on a bond between two like atoms of a non-metal or metalloid to those atoms.", "Electrons between the atoms, as in an electride, count as an atom's unless the density has a maximum there.", "The values leave out spin–orbit coupling."], "structure": {"cell": {"a": 13.679, "b": 4.186, "c": 8.679, "beta": 110.23}, "sites": [["Sr", "2a", 0, 0, 0], ["Sr", "4i", 0.1287, 0, 0.4358], ["Ca", "4i", 0.3163, 0, 0.1654], ["Pt", "4i", 0.3183, 0, 0.7964]], "relaxed_in": "r²SCAN", "starting_structure": "a calculated one from the Alexandria database"}, "values": {"mean_charges_e": {"Sr": 1.07, "Ca": 1.01, "Pt": -2.61}, "mean_basin_volumes_Å3": {"Sr": 27.3, "Ca": 23.6, "Pt": 52.0}}, "ground_state": {"method": "r²SCAN", "program": "our DFT code", "energy_above_hull_meV_per_atom": 32, "magnetic_order": "none"}, "run_times": {"this_property": ["Our DFT code, r²SCAN single point with Bader charges (7 atoms, 441 k-points): 9 s on 16 vCPUs (AMD EPYC)."]}}